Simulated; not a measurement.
{"formula": "Cu10In7", "space_group": "C2/m", "property": "orbital make-up of the electronic states", "method": {"name": "r²SCAN, with Löwdin's projections of the states", "program": "our DFT code", "known_error": "In our tests on 61 crystals, our DFT code and VASP agreed within 0.05 eV on a centre and 1 point on a share nine times in ten, but another choice of orbitals often changes a share by 10 to 60% of itself, and typically moves a centre by 0.1 eV, or by 0.3 for an early metal's d and 0.7 for a metal's p."}, "notes": ["Our DFT code projects the states on free atoms' orbitals, made orthogonal by Löwdin's method, and our own script averages over energy, so counts and shares are approximate.", "A shell's centre is the mean energy of the middle 80% of its filled states, over all its element's atoms, and its marks are the means around their 10% and 90% points. Its count includes its share of the bonds, so a formally empty shell has one too.", "Energies are from the Fermi level, and states are counted down to −12 eV, or −17 for In 5s and In 5p. A shell may have gaps between its marks, so its centre is a mean and needn't be a level. Weight in a distant band can pull a mark far out, and the centre too.", "Densities of states are of both spins, and are converged to about 5%, except beside narrow peaks and in dips. Those at the Fermi level are averaged over about 0.1 eV, so beside a steep edge they take in its tail.", "The rest of the states lies in shells that aren't named, such as most elements' outer s, or in no orbital, as between the atoms. Most metals' empty p shells aren't projected on, so their neighbours' counts and shares take in part of that weight.", "These states are calculated without spin–orbit coupling, which would split In 5p."], "structure": {"cell": {"a": 13.801, "b": 11.847, "c": 6.697, "beta": 90.87}, "sites": [["Cu", "4e", 0.25, 0.25, 0], ["Cu", "4h", 0, 0.1107, 0.5], ["Cu", "4i", 0.0487, 0, 0.1668], ["Cu", "4i", 0.3515, 0, 0.3928], ["Cu", "8j", 0.0949, 0.3872, 0.9388], ["Cu", "8j", 0.1073, 0.11, 0.8469], ["Cu", "8j", 0.2045, 0.3865, 0.2746], ["In", "4i", 0.1665, 0, 0.4995], ["In", "4i", 0.2371, 0, 0.0665], ["In", "4i", 0.4647, 0, 0.7185], ["In", "8j", 0.0683, 0.2257, 0.1962], ["In", "8j", 0.1551, 0.2752, 0.6137]], "relaxed_in": "r²SCAN", "starting_structure": "a calculated one from the Materials Project"}, "values": {"filled_shells": {"Cu 3d": {"electrons_per_atom": 9.7, "centre_eV": -3.42, "lower_mark_eV": -4.5, "upper_mark_eV": -2.4}, "In 5s": {"electrons_per_atom": 1.2, "centre_eV": -5.96, "lower_mark_eV": -9.2, "upper_mark_eV": -1.5}, "In 5p": {"electrons_per_atom": 2.4, "centre_eV": -3.67, "lower_mark_eV": -7.8, "upper_mark_eV": -0.7}}, "states_at_the_fermi_level_per_eV_per_atom": 0.22, "mean_states_per_eV_per_atom_in_ranges_from_the_fermi_level": {"−1.5 to 0 eV": 0.32, "−0.3 to 0 eV": 0.24, "0 to 0.3 eV": 0.22, "0 to 1.5 eV": 0.24}, "shares_at_the_fermi_level_percent": {"In 5p": 53, "Cu 3d": 18, "In 5s": 13, "the rest": 17}, "states_at_the_fermi_level_per_eV_per_atom_of_its_element": {"Cu 3d": 0.065, "In 5s": 0.068, "In 5p": 0.28}}, "ground_state": {"method": "r²SCAN", "program": "our DFT code", "energy_above_hull_meV_per_atom": 0, "magnetic_order": "none"}, "notes_on_the_results": {"notes": ["Within 1.5 eV of the Fermi level the density of states, per eV and atom and averaged over about 0.1 eV, is highest (0.45) at the lower end of that range. Within 1.5 eV of the Fermi level it is lowest (0.21) at +0.10 eV."]}, "run_times": {"this_property": ["Our DFT code, r²SCAN single point with density of states (34 atoms, 96 k-points, 640-point k-mesh for the density of states): 7.0 min on 16 vCPUs (AMD EPYC)."]}}